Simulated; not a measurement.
{"formula": "MgCo3Ga2", "space_group": "P4/mmm", "property": "magnetic ground state among collinear orders", "method": {"name": "r²SCAN", "program": "dft", "known_error": "On metals of V to Ni other than oxides and halides in our tests, it told rightly whether a magnet has a net moment or is an antiferromagnet in 82 of 96, made strong magnets' net moments 14% too large on average, and gave moments to 13 of 22 that have no magnetic order. Its competing phases and elements may have used any of our builds. Put on one zero, their energies agreed within 0.13 meV per atom in nine of ten, but about one magnetic run in fifty ended in another state."}, "notes": ["The moments are spins alone, and a site's is that within a sphere whose radius is about 0.4 of its atom's shortest bond.", "A label such as Co1 counts that element's sites, in the structure's order.", "r²SCAN puts the magnetic metals Cr, Fe and Co too low in energy beside many of their compounds, so one that has been made can seem unstable, most of all where that element is among its competing phases.", "Plain r²SCAN's moments in the antiferromagnetic metals that we tested were about right where the measured ones are large, but 1 to 2 μB too high where those are about 2 μB or less. Plain r²SCAN also gives moments, small or large, to many metals that have no magnetic order."], "caution": "Some of these results are doubtful; see the notes after them.", "values": {"magnetic_order": "antiferromagnetic", "kind_of_order_is_decided_in_this_method": true, "net_moment_μB_per_formula_unit": 0.0, "site_moments_μB": {"Co1": [1.04, -1.04], "Co2": [1.1, -1.1]}, "list_of_orders": [{"order": "the ground state's order (spins opposed in all of the Co1–Co2 pairs at 2.71 Å, half of the Co1–Co1 pairs at 2.90 Å, all of the Co2–Co2 pairs at 3.23 Å and all of the Co1–Co1 pairs at 4.10 Å)", "energy_meV_per_magnetic_atom": -17.4}, {"order": "spins opposed in all of the Co1–Co2 pairs at 2.71 Å, half of the Co1–Co1 pairs at 2.90 Å, half of the Co2–Co2 pairs at 3.23 Å and all of the Co1–Co1 pairs at 4.10 Å (0.8 μB on Co)", "energy_meV_per_magnetic_atom": -15.0}, {"order": "spins opposed in all of the Co1–Co2 pairs at 2.71 Å, half of the Co1–Co1 pairs at 2.90 Å, none of the Co2–Co2 pairs at 3.23 Å and all of the Co1–Co1 pairs at 4.10 Å (0.8 μB on Co)", "energy_meV_per_magnetic_atom": -12.7}, {"order": "parallel spins (0.2 to 0.6 μB on Co)", "energy_meV_per_magnetic_atom": 0}]}, "structure": {"cell": {"a": 2.938, "c": 8.676}, "sites": [["Mg", "1a", 0, 0, 0], ["Co", "1d", 0.5, 0.5, 0.5], ["Co", "2h", 0.5, 0.5, 0.1876], ["Ga", "2g", 0, 0, 0.3359]], "relaxed_in": "r²SCAN", "starting_structure": "a calculated one from the Alexandria database"}, "ground_state": {"method": "r²SCAN", "program": "dft", "energy_above_hull_meV_per_atom": 102}, "notes_on_the_results": {"notes": ["By their coarse meshes of k-points, the list's energies can be several meV off.", "Spins are opposed in all of the Co1–Co2 pairs at 2.71 Å and in half of the Co1–Co1 pairs at 2.94 Å.", "This is the lowest state found from 11 collinear starts. The list's distances and energies, per Co, are from rougher runs with fewer k-points, on the structure relaxed from parallel spins. With the two compared states relaxed and with the full k-points, this state lies 33 meV per Co below parallel spins. The list leaves out further states, from −4.4 up.", "In its magnetic order, a distortion strains the crystal by up to 2.2%, which is averaged out in the structure that is given."]}}